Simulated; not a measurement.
{"formula": "Ca3PBr3", "space_group": "P2_1/m", "property": "spin–orbit splittings at the band edges", "method": {"name": "r²SCAN with spin–orbit coupling", "program": "dft", "known_error": "In our tests on 11 semiconductors with no atom heavier than tellurium, r²SCAN's split-off energies were typically 5% under the measured ones (in Carrier and Wei, arXiv:cond-mat/0403409), while its gaps are usually too narrow, and its spin splittings have had only one test against measurement (Sakano et al., arXiv:1205.3005)."}, "notes": ["The bands, and so the gap, were made self-consistent with spin–orbit coupling, with no atom moved.", "The crystal has an inversion, which with time reversal keeps every level twofold, so no band's spins are split.", "The remaining notes are on the crystal's structure and ground state.", "The gap in r²SCAN+rVV10 is typically 20 to 30% too narrow, by our tests."], "caution": "The crystal's structure or ground state is in some doubt; see the notes after the results.", "values": {"r²SCAN_gap_without_the_coupling_eV": 2.11, "r²SCAN_gap_with_the_coupling_eV": 2.1, "valence_top_at": "Γ", "conduction_bottom_at": "Γ", "valence_spin_splitting_meV": 0, "valence_spin_splitting_coefficient_α_eV_Å": 0, "conduction_spin_splitting_meV": 0, "conduction_spin_splitting_coefficient_α_eV_Å": 0}, "structure": {"cell": {"a": 8.332, "b": 4.195, "c": 11.642, "beta": 92.39}, "sites": [["Ca", "2e", 0.0963, 0.25, 0.385], ["Ca", "2e", 0.1452, 0.25, 0.8699], ["Ca", "2e", 0.6427, 0.25, 0.3642], ["P", "2e", 0.1337, 0.25, 0.6298], ["Br", "2e", 0.1086, 0.25, 0.1238], ["Br", "2e", 0.6261, 0.25, 0.6241], ["Br", "2e", 0.6177, 0.25, 0.1151]], "relaxed_in": "r²SCAN+rVV10", "starting_structure": "a calculated one from the Alexandria database"}, "ground_state": {"method": "r²SCAN+rVV10", "program": "dft", "energy_above_hull_meV_per_atom": 13, "magnetic_order": "none"}, "notes_on_the_results": {"notes": ["Without the coupling, neither edge is a threefold level that lies clear of the other bands, so no split-off energy is given.", "The remaining notes are on the crystal's structure and ground state.", "The crystal lies 13 meV per atom above another structure of this formula, one built by analogy with a form of Ca₃PI₃, in space group I4_132."]}, "run_times": {"this_property": ["r²SCAN single point (14 atoms, 24 k-points): 17 s on 4 vCPUs (Intel Xeon).", "r²SCAN single point (14 atoms, 120 k-points): 15 s on 16 vCPUs (Intel Xeon).", "r²SCAN single point with band energies (14 atoms, 24 k-points, bands at 64 k-points): 13 s on 16 vCPUs (Intel Xeon).", "r²SCAN single point with band energies (14 atoms, 24 k-points, bands at 12 k-points): 24 s on 4 vCPUs (Intel Xeon).", "r²SCAN+SOC single point with band energies (14 atoms, 24 k-points, with a search for the band edges over many further k-points): 26 s on 16 vCPUs (Intel Xeon).", "Together these used 17 vCPU-minutes."]}}